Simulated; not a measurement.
{"formula": "Ti2FeNi9", "space_group": "P4/mmm", "property": "electric field gradients and quadrupole couplings", "method": {"name": "r²SCAN", "program": "our DFT code", "known_error": "In our tests on 74 crystals, none a known magnet or with a U, 83 quadrupole couplings lay typically 10% from the measured ones, but small ones can be far off, and in four salts with nearly degenerate d orbitals Fe's Mössbauer splittings were mostly 1.6 to 3 times too large."}, "notes": ["The gradients are for atoms at rest. Vzz is the tensor's principal value of largest size. A coupling is the size of eQVzz/h, for the isotope's tabulated quadrupole moment Q (Stone, IAEA, INDC(NDS)-0833, 2021). A site's number counts its element's sites in the structure's order.", "The gradient at Ni1, Ni2, Ni3 and Ni4 is less sure than the known error says. In our repeats of gradients over 0.3 × 10²¹ V/m² that passed our other checks, our DFT code's and VASP's sizes differed by over a quarter at 17 of 48 sites of Ni and 12 of 44 of Ir, against 4% of all others.", "The gradients are those of the magnetic state, whose order, uneven filling of the orbitals or slight distortion can give a site a gradient or an asymmetry that the structure's symmetry forbids. Where it makes a site's atoms differ, the largest is given. An NQR line leaves out the hyperfine field of that order, which would split it.", "The remaining notes are on the crystal's structure and ground state.", "r²SCAN puts the magnetic metals Cr, Fe and Co too low in energy beside many of their compounds, so one that has been made can seem unstable, most of all where that element is among its competing phases.", "r²SCAN can give a metal moments that are too large, or that the real one lacks, and can choose the wrong order."], "caution": "Some of these results are doubtful; see the notes after them.", "values": {"sites": {"Ti": {"Vzz_1e21_V_per_m2": 0.13, "asymmetry": 0.0, "Vzz_axis": "along c", "isotope": "49Ti", "quadrupole_coupling_size_MHz": 0.782, "highest_NQR_line_MHz": 0.168}, "Fe": {"Vzz_1e21_V_per_m2": -0.28, "asymmetry": 0.0}, "Ni1": {"Vzz_1e21_V_per_m2": 0.47, "asymmetry": 0.0, "isotope": "61Ni", "quadrupole_coupling_size_MHz": 1.83, "highest_NQR_line_MHz": 0.914}, "Ni2": {"Vzz_1e21_V_per_m2": -3.19, "asymmetry": 0.1, "isotope": "61Ni", "quadrupole_coupling_size_MHz": 12.5, "highest_NQR_line_MHz": 6.26}, "Ni3": {"Vzz_1e21_V_per_m2": -3.73, "asymmetry": 0.0, "isotope": "61Ni", "quadrupole_coupling_size_MHz": 14.6, "highest_NQR_line_MHz": 7.3}, "Ni4": {"Vzz_1e21_V_per_m2": -1.6, "asymmetry": 0.57, "isotope": "61Ni", "quadrupole_coupling_size_MHz": 6.28, "highest_NQR_line_MHz": 3.31}}}, "structure": {"cell": {"a": 3.555, "c": 10.653}, "sites": [["Ti", "2g", 0, 0, 0.3305], ["Fe", "1a", 0, 0, 0], ["Ni", "1c", 0.5, 0.5, 0], ["Ni", "2e", 0, 0.5, 0.5], ["Ni", "2h", 0.5, 0.5, 0.3322], ["Ni", "4i", 0, 0.5, 0.1625]], "relaxed_in": "r²SCAN", "starting_structure": "a calculated one from the Alexandria database"}, "ground_state": {"method": "r²SCAN", "program": "our DFT code", "energy_above_hull_meV_per_atom": 22, "magnetic_order": "ferromagnetic", "kind_of_order_is_decided_in_this_method": false}, "notes_on_the_results": {"notes": ["At Ti, a coarser mesh of k-points changes the gradient by 10%.", "At Fe, Ni1, Ni2, Ni3 and Ni4, a coarser mesh of k-points may change the gradient by up to a quarter, or by 0.04 × 10²¹ V/m² where it is small.", "The remaining notes are on the crystal's structure and ground state.", "The magnetic order is undecided, since the lowest states are too close to rank with confidence."]}, "run_times": {"this_property": ["Our DFT code, r²SCAN single point with electric field gradients, 2 runs (12 atoms, spin-polarised): 57 s (726 k-points) and 72 s (1,296 k-points) on 16 vCPUs."]}}